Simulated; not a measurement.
{"formula": "TaNi2Pt8", "space_group": "C2/m", "property": "magnetic ground state among collinear orders", "method": {"name": "r²SCAN", "program": "dft", "known_error": "On metals of V to Ni other than oxides and halides in our tests, it told rightly whether a magnet has a net moment or is an antiferromagnet in 82 of 96, made strong magnets' net moments 14% too large on average, and gave moments to 13 of 22 that have no magnetic order. Its competing phases and elements may have used any of our builds. Put on one zero, their energies agreed within 0.13 meV per atom in nine of ten, but about one magnetic run in fifty ended in another state."}, "notes": ["The moments are spins alone, and a site's is that within a sphere whose radius is about 0.4 of its atom's shortest bond.", "A label such as Pt1 counts that element's sites, in the structure's order.", "The values with spin–orbit coupling rest on a further run, with no atom moved and the spins started along c. All the others leave it out.", "Moments that are too large can reverse the polarisation's sign, as they do in iron.", "In our tests r²SCAN made most magnetic metals' net moments too large, a few by over half. A weak moment can be several times too large, and even a large one may not be real."], "caution": "Some of these results are doubtful; see the notes after them.", "structure": {"cell": {"a": 13.942, "b": 3.924, "c": 6.186, "beta": 106.5}, "sites": [["Ta", "2a", 0, 0, 0], ["Ni", "4i", 0.2773, 0, 0.3663], ["Pt", "4i", 0.0996, 0, 0.4502], ["Pt", "4i", 0.1826, 0, 0.9192], ["Pt", "4i", 0.3625, 0, 0.8129], ["Pt", "4i", 0.4528, 0, 0.2745]], "relaxed_in": "r²SCAN", "starting_structure": "a calculated one from the Alexandria database"}, "values": {"magnetic_order": "ferromagnetic", "kind_of_order_is_decided_in_this_method": false, "net_moment_μB_per_formula_unit": 2.73, "magnetisation_T": 0.2, "site_moments_μB": {"Ta": -0.06, "Ni": 0.95, "Pt1": 0.18, "Pt2": 0.13, "Pt3": 0.14, "Pt4": 0.11}, "spin_polarisation_at_fermi_level_percent": -25, "with_spin_orbit": {"sizes_of_spin_moments_μB": {"Ni": 0.9, "Pt": 0.12}, "net_spin_moment_μB_per_formula_unit": 2.5}, "without_it_on_the_same_k_points": {"sizes_of_spin_moments_μB": {"Ni": 0.94, "Pt": 0.14}, "net_spin_moment_μB_per_formula_unit": 2.7}, "list_of_orders": [{"order": "parallel spins", "energy_meV_per_magnetic_atom": 0}, {"order": "spins opposed in none of the Ni–Ni pairs at 2.81 Å, all at 4.80 Å and none at 5.95 Å", "energy_meV_per_magnetic_atom": 1.9}, {"order": "spins opposed in none of the Ni–Ni pairs at 2.81 Å, half at 4.80 Å and all at 5.95 Å", "energy_meV_per_magnetic_atom": 7.7}, {"order": "spins opposed in none of the Ni–Ni pairs at 2.81 Å, none at 4.80 Å and all at 5.95 Å", "energy_meV_per_magnetic_atom": 8.3}, {"order": "spins opposed in all of the Ni–Ni pairs at 2.81 Å, all at 4.80 Å and all at 5.95 Å", "energy_meV_per_magnetic_atom": 17.3}]}, "ground_state": {"method": "r²SCAN", "program": "dft", "energy_above_hull_meV_per_atom": 48}, "notes_on_the_results": {"notes": ["By their coarse meshes of k-points, the list's energies can be several meV off.", "The polarisation is averaged over about 0.1 eV, and is negative since it favours the minority spin.", "The magnetic order is undecided, since the lowest states are too close to rank with confidence. One of them has opposed spins and no net moment, and the values are for another.", "This is the lowest state found from 14 collinear starts. The list's distances and energies, per Ni, are from rougher runs with fewer k-points, on the structure relaxed from parallel spins. With the two compared states relaxed and with the full k-points, the best other state lies 0.1 meV per Ni higher. The list leaves out further states, from +11.1 up."]}}